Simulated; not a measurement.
{"formula": "BaZnO2", "space_group": "P3_121", "property": "phonon spectrum", "method": {"name": "harmonic phonons by finite displacements in r²SCAN", "program": "The DFT code for the forces and phonopy 4.13 for the interpolation, with our own scripts for the force constants and sums", "known_error": "In our tests of r²SCAN on insulators without moments, the highest optical frequency at Γ, without any longitudinal shift, was typically 1.3% from the measured one (91 crystals) and the entropy at 298 K 1.2% (62), with nine in ten within about 6 and 4%, but one soft polar mode was 30% too low."}, "notes": ["The force constants are from frozen waves at 4 distinct wavevectors, on a superlattice that is at least 11 Å across.", "The LO–TO splitting is from Born charges and ε∞ found by perturbation theory with r²SCAN.", "The optical frequencies at Γ are without the shift of the longitudinal modes.", "The sums over the modes are given whether or not the crystal survives to each temperature, and leave out anharmonicity and thermal expansion.", "An instability between the calculated wavevectors could be missed, as could a weak one to a uniform strain.", "The Debye temperature is that of a Debye spectrum with the same mean frequency, and can lie far from the usual one, which rests on the sound waves.", "The dispersion's lines are in the reciprocal axes of the conventional cell, and run from Γ up to the wave that doubles the primitive cell. A point with * is interpolated, which is least sure for the lowest branches, and can make a real mode imaginary. At ζ = 0 the longitudinal modes have their shift for that direction.", "The remaining notes are on the crystal's structure and ground state.", "The gap in r²SCAN is typically 20 to 30% too narrow, by our tests."], "values": {"has_imaginary_modes": false, "highest_frequency_cm-1": 633, "optical_frequencies_at_gamma_cm-1": [76, 76, 97, 98, 98, 110, 136, 138, 138, 138, 166, 166, 190, 190, 211, 211, 217, 225, 227, 259, 262, 262, 270, 270, 278, 323, 323, 505, 511, 511, 547, 628, 628], "highest_longitudinal_frequency_at_gamma_cm-1": 629, "frequencies_at_zone_boundary_cm-1": {"M": [47, 58, 63, 72, 76, 81, 85, 90, 98, 130, 139, 141, 146, 160, 167, 177, 187, 211, 219, 219, 225, 238, 254, 259, 267, 278, 284, 332, 334, 374, 507, 527, 538, 602, 609, 628], "A": [53, 63, 63, 66, 98, 98, 100, 100, 112, 130, 137, 137, 146, 146, 169, 195, 200, 200, 201, 226, 226, 251, 251, 257, 272, 272, 272, 275, 372, 372, 506, 506, 515, 607, 607, 633], "L": [54, 61, 70, 70, 81, 85, 92, 100, 111, 124, 127, 130, 160, 162, 169, 190, 197, 209, 212, 220, 230, 241, 249, 253, 273, 275, 283, 306, 354, 370, 507, 527, 543, 582, 608, 632]}, "dispersion_cm-1": {"(ζ, 0, 0)": {"ζ = 0": [0, 0, 0, 76, 77, 97, 98, 99, 110, 136, 138, 138, 143, 166, 178, 190, 199, 211, 211, 217, 225, 227, 259, 262, 269, 270, 278, 322, 323, 360, 505, 511, 547, 584, 628, 629], "ζ = 1/4*": [39, 41, 70, 72, 75, 79, 90, 93, 102, 132, 135, 138, 140, 164, 178, 185, 189, 213, 214, 217, 228, 231, 257, 262, 269, 275, 282, 324, 330, 367, 507, 517, 544, 590, 622, 629], "ζ = 1/2": [47, 58, 63, 72, 76, 81, 85, 90, 98, 130, 139, 141, 146, 160, 167, 177, 187, 211, 219, 219, 225, 238, 254, 259, 267, 278, 284, 332, 334, 374, 507, 527, 538, 602, 609, 628]}, "(ζ, ζ, 0)": {"ζ = 0": [0, 0, 0, 76, 77, 97, 98, 99, 110, 136, 138, 138, 143, 166, 178, 190, 199, 211, 211, 217, 225, 227, 259, 262, 269, 270, 278, 322, 323, 360, 505, 511, 547, 584, 628, 629], "ζ = 1/3*": [47, 47, 59, 69, 69, 81, 95, 95, 96, 129, 136, 136, 159, 163, 163, 179, 198, 198, 219, 219, 228, 247, 247, 267, 275, 275, 277, 337, 337, 366, 520, 526, 526, 607, 607, 627], "ζ = 1/2": [47, 58, 63, 72, 76, 81, 85, 90, 98, 130, 139, 141, 146, 160, 167, 177, 187, 211, 219, 219, 225, 238, 254, 259, 267, 278, 284, 332, 334, 374, 507, 527, 538, 602, 609, 628]}, "(0, 0, ζ)": {"ζ = 0": [0, 0, 0, 76, 76, 97, 98, 98, 110, 136, 138, 138, 150, 166, 166, 190, 190, 211, 211, 220, 225, 247, 262, 262, 270, 270, 278, 323, 323, 381, 505, 511, 511, 593, 628, 628], "ζ = 1/4*": [32, 34, 57, 78, 83, 91, 100, 102, 104, 132, 141, 143, 144, 165, 167, 184, 195, 203, 217, 220, 224, 248, 256, 263, 269, 271, 276, 288, 353, 379, 505, 509, 514, 597, 619, 632], "ζ = 1/2": [53, 63, 63, 66, 98, 98, 100, 100, 112, 130, 137, 137, 146, 146, 169, 195, 200, 200, 201, 226, 226, 251, 251, 257, 272, 272, 272, 275, 372, 372, 506, 506, 515, 607, 607, 633]}}, "density_of_states": {"bin_width_cm-1": 40, "percent_of_modes": [1, 12, 12, 11, 11, 13, 13, 4, 4, 3, 0, 0, 4, 4, 3, 6]}, "mean_frequency_cm-1": 245, "mean_frequency_by_element_cm-1": {"Ba": 101, "Zn": 191, "O": 345}, "debye_temperature_of_the_mean_frequency_K": 470, "widest_gap_cm-1": 124, "branch_groups": [{"branches": 9, "range_cm-1": [0, 112], "kinetic_energy_percent": {"Ba": 76, "Zn": 16}}, {"branches": 21, "range_cm-1": [121, 381], "kinetic_energy_percent": {"O": 56, "Zn": 34, "Ba": 10}}, {"branches": 3, "range_cm-1": [505, 547], "kinetic_energy_percent": {"O": 91}}, {"branches": 3, "range_cm-1": [564, 633], "kinetic_energy_percent": {"O": 95}}], "zero_point_energy_meV_per_atom": 45.6, "vibrational_free_energy_meV_per_atom": {"50 K": 45, "100 K": 42, "200 K": 26, "298 K": 1, "600 K": -116, "1000 K": -328}, "vibrational_entropy_J_per_K_mol_atoms": {"50 K": 3.1, "100 K": 9.4, "200 K": 20.4, "298 K": 28.5, "600 K": 44.6, "1000 K": 57.0}, "isochoric_heat_capacity_J_per_K_mol_atoms": {"50 K": 5.9, "100 K": 12.5, "200 K": 18.9, "298 K": 21.6, "600 K": 24.0, "1000 K": 24.6}, "isochoric_specific_heat_at_298_K_J_per_g_K": 0.368, "mean_on_site_force_constant_N_per_m": {"Ba": 103, "Zn": 183, "O": 137}, "rms_displacement_along_one_axis_at_298_K_Å": {"Ba": 0.097, "Zn": 0.087, "O": 0.109}, "rms_displacement_along_one_axis_at_0_K_Å": {"Ba": 0.039, "Zn": 0.042, "O": 0.064}, "rms_displacement_by_axis_at_298_K_Å": {"Ba": {"c": 0.093, "perpendicular to c": 0.099}, "Zn": {"c": 0.087, "perpendicular to c": 0.088}, "O": {"c": 0.107, "perpendicular to c": 0.11}}}, "structure": {"cell": {"a": 5.88, "c": 6.729}, "sites": [["Ba", "3a", 0.3458, 0, "1/3"], ["Zn", "3b", 0.4162, 0, "5/6"], ["O", "6c", 0.1269, 0.7035, 0.9592]], "relaxed_in": "r²SCAN", "starting_structure": "a measured one from the Crystallography Open Database"}, "ground_state": {"method": "r²SCAN", "program": "dft", "energy_above_hull_meV_per_atom": 0, "magnetic_order": "none"}, "notes_on_the_results": {"notes": ["The zone's boundary is listed only where a wave doubles the cell. The softest mode there has 79% of its kinetic energy on Ba and 12% on O, and moves the atoms mostly perpendicular to c."]}, "run_times": {"this_property": ["r²SCAN single point (12 atoms, 144 k-points): 26 s on 4 vCPUs (AMD EPYC).", "r²SCAN single point, 58 runs: from 8 s (12 atoms, 144 k-points) to 33 s (24 atoms, 72 k-points) on 16 vCPUs (AMD EPYC), summing to 17 min.", "r²SCAN DFPT permittivity and Born charges with their ground state (12 atoms, 100 k-points, further k-points of its own for the field's response): 10 s on 16 vCPUs (AMD EPYC).", "phonopy, phonon spectrum and thermal properties from given force constants (12 atoms): 4 s on 4 vCPUs (AMD EPYC).", "phonopy, phonon density of states from given force constants (12 atoms): 3 s on 4 vCPUs (AMD EPYC).", "phonopy, phonon dispersion from given force constants (12 atoms): 1 s on 4 vCPUs (AMD EPYC).", "Together these used 4.5 vCPU-hours."]}}